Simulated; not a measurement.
{"formula": "SrGa2S4", "space_group": "Fddd", "property": "elastic stiffness", "method": {"name": "r²SCAN, from the stresses under strains of about 1% with the atoms relaxed, at 0 K", "program": "dft", "known_error": "In our tests of r²SCAN on semiconductors and insulators without moments, the bulk modulus was typically 6% from the measured one (167 crystals), and the shear modulus 4%, mostly too high (57)."}, "notes": ["The constants are the independent ones, in Voigt's notation, with x along a and y in the plane of a and b.", "The first three moduli are a polycrystal's, as Hill's means of Reuss's and Voigt's bounds, and they give the sound speeds and the Debye temperature. The hydrostatic bulk modulus is a single crystal's, in the limit of zero pressure. The minimum conductivity is Cahill's estimate of what vibrations alone would carry in the same solid fully disordered, at high temperature, and isn't the crystal's.", "An elastically stable crystal can still have unstable vibrations.", "The remaining notes are on the crystal's structure and ground state.", "The gap in r²SCAN is typically 20 to 30% too narrow, by our tests."], "structure": {"origin_choice": 2, "cell": {"a": 12.257, "b": 20.592, "c": 21.041}, "sites": [["Sr", "8a", 0.125, 0.125, 0.125], ["Sr", "8b", 0.125, 0.125, 0.625], ["Sr", "16g", 0.125, 0.125, 0.3733], ["Ga", "32h", 0.0858, 0.3037, 0.2498], ["Ga", "32h", 0.1235, 0.2627, 0.7505], ["S", "32h", 0.0011, 0, 0.9182], ["S", "32h", 0.0012, 0.2503, 0.6685], ["S", "32h", 0.0062, 0.3451, 0.499], ["S", "32h", 0.0149, 0.0773, 0.751]], "relaxed_in": "r²SCAN", "starting_structure": "a calculated one from the Materials Project"}, "values": {"bulk_modulus_GPa": 42.7, "shear_modulus_GPa": 25.3, "young_modulus_GPa": 63.4, "poisson_ratio": 0.25, "elastically_stable": true, "elastic_constants_GPa": {"C11": 104, "C12": 22.0, "C13": 25.1, "C22": 88.9, "C23": 23.9, "C33": 59.0, "C44": 17.9, "C55": 21.2, "C66": 32.7}, "density_g_per_cm3": 3.55, "hydrostatic_bulk_modulus_GPa": 41.7, "bulk_modulus_bounds_GPa": [41.7, 43.8], "shear_modulus_bounds_GPa": [24.2, 26.4], "universal_anisotropy_index": 0.5, "bulk_over_shear_modulus": 1.69, "young_moduli_along_x_y_z_GPa": [91.5, 77.7, 48.8], "linear_compressibilities_along_x_y_z_per_TPa": [5.31, 6.72, 12.0], "longitudinal_sound_speed_km_per_s": 4.64, "transverse_sound_speed_km_per_s": 2.67, "mean_sound_speed_km_per_s": 2.96, "debye_temperature_K": 307, "minimum_lattice_thermal_conductivity_W_per_m_K": 0.67}, "ground_state": {"method": "r²SCAN", "program": "dft", "energy_above_hull_meV_per_atom": 0, "magnetic_order": "none"}, "run_times": {"this_property": ["r²SCAN relaxation in a fixed cell for the elastic constants, 7 runs (56 atoms, 16 k-points): from 25 s (3 steps) to 64 s (5 steps) on 16 vCPUs (AMD EPYC), summing to 5.5 min."]}}